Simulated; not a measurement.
{"formula": "Mn2B", "space_group": "I4/mcm", "property": "relaxed structure and ground state", "method": {"name": "BLYP", "program": "dft", "in_general": "The crystal is relaxed with density functional theory in a plane-wave PAW code, using BLYP, a GGA functional, with spin. DFT starts from a learned potential's guess (PET-MAD or PET-OMat) where that lies near the starting structure, and from the starting structure too where the guess goes far. A few collinear magnetic orders are tried wherever a moment survives, and the relaxation keeps the starting symmetry unless such an order lowers it. All this is at 0 K, for perfectly ordered crystals, without zero-point energy, spin–orbit coupling, a Hubbard U or long-range dispersion forces."}, "values": {"volume_Å3_per_atom": 9.23, "density_g_per_cm3": 7.24, "formation_energy_eV_per_atom": -0.267, "band_gap_eV": 0.0, "magnetic_order": "antiferromagnetic", "net_spin_moment_μB_per_formula_unit": 0.0, "largest_atomic_spin_moment_μB": 1.46}, "structure": {"cell": {"a": 5.118, "c": 4.228}, "sites": [["Mn", "8h", 0.161, 0.661, 0], ["B", "4a", 0, 0, 0.25]], "relaxed_in": "BLYP", "starting_structure": "a measured one from the Crystallography Open Database", "before_relaxation": {"space_group": "I4/mcm", "cell": {"a": 5.148, "c": 4.208}, "sites": [["Mn", "8h", 0.163, 0.663, 0], ["B", "4a", 0, 0, 0.25]]}}, "measured": ["Measured at an unlisted temperature: a = 5.148 Å and c = 4.208 Å (Acta Chemica Scandinavica, 1950; COD 1511237). The relaxed volume is 0.7% smaller. In the measured cell, the relaxed fractional coordinates put every atom within 0.02 Å of its measured place."], "notes_on_the_results": {"notes": ["Relaxed Mn₂B: space group I4/mcm, 6 atoms in the primitive cell, 9.23 Å³ per atom, 7.24 g/cm³", "Neighbours: Mn has 4 B at 2.19 Å and 11 Mn at 2.33 to 2.72 Å. B has 2 B at 2.11 Å and 8 Mn at 2.19 Å.", "Formation energy: −0.267 eV per atom, from α-Mn (space group I-43m, taken as ferrimagnetic, unlike the real metal) and α-rhombohedral B (space group R-3m).", "Magnetism: antiferromagnetic, with no net moment. Spins are opposed in all of the Mn–Mn pairs at 2.33 Å and in all at 2.48 Å. The spins form alternating (110) layers, 1.3 to 2.3 Å apart. The moments within atomic spheres, whose radii are about 0.4 of each atom's shortest bond and so grow with it, are Mn ±1.46 and 0.00 μB.", "This is the lowest state found from 24 collinear starts. On one structure close to the final one, rougher runs with fewer k-points give the states these energies in meV per magnetic atom, by the share of Mn–Mn pairs that are opposed: this order (all at 2.33 Å and all at 2.48 Å), −52; all at 2.33 Å, all at 2.48 Å and half at 2.68 Å (1.0 μB on Mn), −44; none at 2.33 Å, none at 2.48 Å and all at 2.68 Å (0.6 μB on Mn), −13.2; all at 2.33 Å, none at 2.48 Å and half at 2.68 Å, −6.9; no moments, 0. With each relaxed and with the full k-points, this state lies 41 meV per magnetic atom below the state without moments. The atoms that count as magnetic here are half of the Mn.", "This order strains the crystal by up to 0.4%, which is averaged out in the structure above.", "Band gap (BLYP): none, so it is a metal. The density of states at the Fermi level, averaged over about 0.1 eV, is 0.62 per eV per atom."]}, "run_times": {"this_calculation": ["BLYP single point, 33 runs: from 3 s (6 atoms, 768 k-points, light settings) to 44 s (6 atoms, 12×12×12 k-mesh, spin-polarised) on 4 vCPUs, summing to 6.0 min.", "BLYP relaxation, 3 runs (6 atoms, 9×9×9 k-mesh): from 6 s (7 steps) to 13 s (spin-polarised, 12 steps) on 4 vCPUs (AMD EPYC), summing to 31 s.", "BLYP relaxation, 4 runs (6 atoms, 9×9×9 k-mesh, spin-polarised): from 5 s (7 steps) to 14 s (8 steps) on 16 vCPUs, summing to 38 s.", "BLYP single point with band energies (6 atoms, 12×12×12 k-mesh, bands at 621 k-points, spin-polarised): 10 s on 16 vCPUs (AMD EPYC).", "Together these used 39 vCPU-minutes."]}}